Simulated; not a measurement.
{"formula": "C15H10BrNO2", "space_group": "Cc", "property": "effective masses", "method": {"name": "r²SCAN+rVV10 without spin–orbit coupling or phonons, as the bare bands' conductivity masses, averaged over each edge's carriers at 300 K", "program": "The DFT code and BoltzTraP2 26.3.1"}, "notes": ["A carrier's mass is the harmonic mean over directions.", "The distance to the next band is the least at one k-point, among the states within 0.1 eV of the edge.", "A density-of-states mass gives the effective density of states at 300 K, and can lie under the conductivity mass where a band isn't parabolic.", "Values are capped at 50 mₑ. A heavier mass is only rough, and the interpolation's noise can make it far too light.", "Coordinates of k are in the reciprocal axes of the conventional cell.", "The remaining notes are on the crystal's structure and ground state.", "In a crystal of molecules, the gap in r²SCAN+rVV10 was typically 35 to 45% narrower than by G₀W₀ in our tests."], "caution": "Some of these results are doubtful; see the notes after them.", "values": {"electron_mass_mₑ": 7.6, "electron_masses_by_direction_mₑ": {"at 10° from [10−1]": 5.3, "at 26° from c": 8.5, "along b": 11}, "electron_density_of_states_mass_mₑ": 8.7, "effective_density_of_conduction_states_at_300_K_per_cm3": 6.5e+20, "conduction_bottom_at": "zone-boundary point k = (0.5, 0.5, 0.5)", "distance_to_the_next_conduction_band_eV": 0.0, "hole_mass_mₑ": 11, "hole_masses_by_direction_mₑ": {"along c": 4.3, "along b": 50, "along a": "over 50"}, "hole_density_of_states_mass_mₑ": 7.9, "effective_density_of_valence_states_at_300_K_per_cm3": 5.5e+20, "valence_top_at": "Γ", "distance_to_the_next_valence_band_eV": 0.01}, "structure": {"cell": {"a": 24.704, "b": 6.565, "c": 7.62, "beta": 89.57}, "sites": [["C", "4a", 0, 0.088, 0], ["C", "4a", 0.0107, 0.3919, 0.8227], ["C", "4a", 0.0325, 0.2408, 0.9289], ["C", "4a", 0.1101, 0.2205, 0.1295], ["C", "4a", 0.132, 0.2628, 0.8455], ["C", "4a", 0.1785, 0.2529, 0.9371], ["C", "4a", 0.2352, 0.2543, 0.8901], ["C", "4a", 0.2534, 0.3625, 0.7424], ["C", "4a", 0.2727, 0.147, 0.9921], ["C", "4a", 0.3078, 0.3606, 0.6959], ["C", "4a", 0.3271, 0.1464, 0.9444], ["C", "4a", 0.3448, 0.2526, 0.7965], ["C", "4a", 0.423, 0.2676, 0.3506], ["C", "4a", 0.4452, 0.4139, 0.4614], ["C", "4a", 0.456, 0.1153, 0.2814], ["H", "4a", 0.0175, 0.0285, 0.5826], ["H", "4a", 0.0358, 0.5151, 0.7747], ["H", "4a", 0.225, 0.4502, 0.6661], ["H", "4a", 0.2591, 0.0635, 0.1069], ["H", "4a", 0.3211, 0.4458, 0.5815], ["H", "4a", 0.3557, 0.0615, 0.023], ["H", "4a", 0.3873, 0.254, 0.7608], ["H", "4a", 0.3803, 0.2727, 0.3187], ["H", "4a", 0.4199, 0.467, 0.0166], ["H", "4a", 0.4397, 0.0003, 0.1945], ["O", "4a", 0.0864, 0.2032, 0.2686], ["O", "4a", 0.165, 0.227, 0.1133], ["N", "4a", 0.0889, 0.2417, 0.9645], ["Br", "4a", 0.1218, 0.2652, 0.6046]], "relaxed_in": "r²SCAN+rVV10", "starting_structure": "a measured one from the Crystallography Open Database"}, "ground_state": {"method": "r²SCAN+rVV10", "program": "dft", "energy_above_hull_meV_per_atom": 282, "magnetic_order": "none"}, "notes_on_the_results": {"notes": ["Holes, whose edge lies at Γ: 4.35 mₑ along c, 49.5 along b and 52 along a, with a harmonic mean of 11.1. Their density-of-states mass, with all bands and valleys, is 7.88 mₑ. At the edge's own wavevector, the next band lies 0.12 eV lower. Among the states within 0.1 eV of the edge, that vertical distance falls to about 0.01 eV.", "A check of the slopes at some points suggests that the interpolation makes the electrons about 9% too heavy.", "The remaining notes are on the crystal's structure and ground state.", "Its volume ends 7% smaller than in the measured structure from which it began. The calculation leaves out thermal and zero-point expansion."], "on_the_method": {"known_error": "We have no test on crystals of molecules or on bands as narrow as its electrons' and holes', whose masses depend strongly on the functional, and whose real carriers often hop as small polarons."}}, "run_times": {"this_property": ["r²SCAN+rVV10 single point with band energies, 5 runs (58 atoms, 25 k-points): from 20 s (bands at 31 k-points) to 4.0 min (bands at 320 k-points) on 16 vCPUs, summing to 9.7 min.", "BoltzTraP2, band interpolation and Boltzmann transport (58 atoms, 5 bands, 327 irreducible k-points): 4 s on 4 vCPUs (AMD EPYC).", "Together these used 2.6 vCPU-hours."]}}